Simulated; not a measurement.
{"formula": "Li3Co9O16", "space_group": "P1", "property": "band gap", "method": {"name": "HSE06, without phonons or spin–orbit coupling", "program": "dft", "known_error": "In our tests on 44 magnetic insulators of 3d metals, HSE06 missed the measured gap, mostly an edge of absorption, by 0.7 eV on average, and was usually too wide."}, "notes": ["The least direct gap is taken within one spin.", "Coordinates of k are in the reciprocal axes of the conventional cell.", "The remaining notes are on the crystal's structure and ground state.", "The crystal's structure is within 0.1 Å of space group P2.", "r²SCAN+U can choose the wrong magnetic order, or give one to a crystal that really has none.", "With a U, an order of the d orbitals can distort a crystal far more than it really does."], "caution": "The crystal's structure or ground state is in some doubt; see the notes after the results.", "structure": {"cell": {"a": 5.653, "b": 5.677, "c": 7.994, "alpha": 90.03, "beta": 90.04, "gamma": 90.55}, "sites": [["Li", "1a", 0, 0, 0], ["Li", "1a", 0.0043, 0.5001, 0.2586], ["Li", "1a", 0.5006, 0.4999, 0.5098], ["Co", "1a", 0.0023, 0.2537, 0.6315], ["Co", "1a", 0.0024, 0.7464, 0.6316], ["Co", "1a", 0.247, 0.501, 0.881], ["Co", "1a", 0.2487, 0.0011, 0.3793], ["Co", "1a", 0.5011, 0.7497, 0.1313], ["Co", "1a", 0.5024, 0.2511, 0.1311], ["Co", "1a", 0.5044, 0.9993, 0.7552], ["Co", "1a", 0.7533, 0.999, 0.3794], ["Co", "1a", 0.7564, 0.4992, 0.8811], ["O", "1a", 0.0004, 0.2777, 0.8677], ["O", "1a", 0.003, 0.7222, 0.8678], ["O", "1a", 0.0064, 0.7799, 0.3922], ["O", "1a", 0.0086, 0.2203, 0.3919], ["O", "1a", 0.2264, 0.5019, 0.6465], ["O", "1a", 0.2272, 0.0016, 0.6156], ["O", "1a", 0.2803, 0.0018, 0.14], ["O", "1a", 0.2845, 0.5019, 0.1229], ["O", "1a", 0.4931, 0.7766, 0.3646], ["O", "1a", 0.4976, 0.2737, 0.8986], ["O", "1a", 0.5002, 0.2232, 0.3652], ["O", "1a", 0.5067, 0.7256, 0.899], ["O", "1a", 0.7196, 0.9984, 0.1399], ["O", "1a", 0.721, 0.4986, 0.1237], ["O", "1a", 0.7783, 0.4983, 0.6455], ["O", "1a", 0.7786, 0.9983, 0.6149]], "relaxed_in": "r²SCAN+U (U = 2.3 eV on Co)", "starting_structure": "a guess, made by putting other elements into another crystal's structure, and relaxing or resizing it with learned potentials"}, "values": {"band_gap_eV": 1.84, "gap_type": "indirect, but nearly direct", "valence_top_at": "zone-boundary point k = (0.5, 0, 0)", "conduction_bottom_at": "zone-boundary point k = (0, 0, 0.5)", "least_direct_gap_eV": 1.85, "least_direct_gap_at": "zone-boundary point k = (0, 0.5, −0.5)", "sizes_of_the_largest_moments_within_atomic_spheres_μB": {"Co": 2.47}}, "ground_state": {"method": "r²SCAN+U", "program": "dft", "energy_above_hull_meV_per_atom": 18, "band_gap_eV": 0.93, "magnetic_order": "ferrimagnetic", "kind_of_order_is_decided_in_this_method": false}, "notes_on_the_results": {"notes": ["Both edges belong to the minority spin.", "The remaining notes are on the crystal's structure and ground state.", "The crystal's relaxation began in space group P-4m2 with 28 atoms in the primitive cell, and didn't keep that symmetry.", "The magnetic order is undecided, since the lowest states are too close to rank with confidence.", "The gap depends on the order: in r²SCAN+U and on the same k-points, another state, with opposed spins and no net moment, has a gap that is 0.06 eV narrower."]}, "run_times": {"this_property": ["HSE06 single point with band energies (28 atoms, 36 k-points, bands at 9 k-points, spin-polarised): 5.8 min on 16 vCPUs (Intel Xeon)."]}}